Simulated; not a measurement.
{"formula": "Pt3Te4", "space_group": "R-3m", "property": "dilute substitutional solute", "of": {"solute": "Ba"}, "method": {"name": "r²SCAN+rVV10 supercell, relaxed in a fixed cell and corrected for its strain", "program": "dft", "known_error": "In pure non-magnetic metals, plain r²SCAN missed 22 measured heats of solution by 0.13 eV on average and up to 0.5, 32 changes of volume by 0.6 Å³ and up to 3.8, with transition metals' the worst, and 18 bindings with a vacancy by 0.07 eV and up to 0.2, and all three heats at saturation were 0.3 to 0.7 eV too high; no compound was checked."}, "notes": ["One atom of Ba took the place of one of Te or Pt in a supercell of 49 atoms that repeats every 10.6 Å, and the atoms were relaxed in the fixed cell. Each of four unlike sites was calculated.", "An element's sites are numbered in the order in which the structure lists them.", "The values leave out spin–orbit coupling."], "structure": {"cell": {"a": 3.996, "c": 35.965}, "sites": [["Pt", "3a", 0, 0, 0], ["Pt", "6c", 0, 0, 0.1464], ["Te", "6c", 0, 0, 0.2949], ["Te", "6c", 0, 0, 0.4459]], "relaxed_in": "r²SCAN+rVV10", "starting_structure": "a measured one from the Crystallography Open Database"}, "values": {"replaces": "Te", "site": ["Te", "6c", 0, 0, 0.2949], "heat_of_solution_from_its_element_eV": -2.12, "chemical_potential_of_the_replaced_atom_for_that_heat_from_its_element_eV": -0.65, "heat_of_solution_at_saturation_eV": 1.46, "change_of_volume_Å3_per_solute_atom": 10.4}, "ground_state": {"method": "r²SCAN+rVV10", "program": "dft", "energy_above_hull_meV_per_atom": 0, "magnetic_order": "none"}, "notes_on_the_results": {"notes": ["Its heat of solution on Te1 is −2.12 eV, counted from bcc Ba (space group Im-3m), so dissolving it gives off heat. That is for the growth of the host that favours the solute most, with a chemical potential, counted from the element at 0 K, of −0.65 eV for Te, in equilibrium with solid PtTe from the Materials Project. The heat would be −1.84 eV on Te2, 0.41 eV on Pt2 and 0.48 eV on Pt1, in the growth that favours each. So those differences needn't be site preferences. The Ba prefers the site of Te1 to that of Pt2 by 2.70 eV where the host is grown poorest in Te, and the site of Te1 to that of Pt2 by 2.41 eV where it is poorest in Pt. At saturation the heat on Te1 is 1.46 eV, with chemical potentials, counted from the elements at 0 K, of −3.58 eV for Ba and −0.65 eV for Te, in equilibrium with solid PtTe from the Materials Project and solid BaTe from the Materials Project. The higher the heat at saturation, the less dissolves.", "With the Ba on Te1, relaxing moves the nearest atoms: 3 Pt by 0.15 Å outwards. The Ba ends 0.47 Å off the site, and as nearest neighbours has 3 Pt at 3.11 Å and 3 Te at 3.33 Å. By the cell's stress and the host's bulk modulus, each atom of Ba would swell the crystal by 10.4 Å³, or 44% of a mean atom's volume. For the fixed cell's strain, 0.02 eV has been taken off its energy there. This state has no moments, and no run started with one on the solute.", "On Te2 the Ba would change the volume by +11.2 Å³, and has 3 Pt at 2.96 Å and 3 Te at 3.35 Å. On Pt2 it would change the volume by +22.9 Å³, and has 3 Pt at 3.05 Å and 6 Te at 3.13 to 3.65 Å. On Pt1 it would change the volume by +22.6 Å³, ends 0.92 Å off the site, and has 6 Te at 3.10 to 3.38 Å.", "No site between the atoms was calculated. Each cell was relaxed again after the Ba had been pushed 0.3 Å off its place, so that no symmetry could hold it. That lowered the cell's energy by 0.22 eV for the lone Ba on Pt1, and the results above are for that form. A lower form may still have been missed. Zero-point motion and the entropy of vibrations are left out."]}, "run_times": {"this_property": ["Choice of a supercell: 4 s on 16 vCPUs (AMD EPYC).", "r²SCAN+rVV10 single point (7 atoms, 1,008 k-points): 28 s on 16 vCPUs (AMD EPYC).", "r²SCAN+rVV10 single point, 12 runs: from 37 s (7 atoms, 1,008 k-points) to 6.2 min (49 atoms, 144 k-points) on 16 vCPUs (AMD EPYC), summing to 31 min.", "r²SCAN+rVV10 relaxation in a fixed cell, 13 runs (49 atoms, 18 k-points): from 52 s (4 steps) to 2.0 min (8 steps) on 16 vCPUs (AMD EPYC), summing to 17 min.", "Together these used 13 vCPU-hours.", "Its runs, timed or not, include those on the perfect crystal, but not any shared ones behind its elements' energies and its competing phases."]}}